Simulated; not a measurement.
{"formula": "C11H8F7N2O3PS", "space_group": "Pc", "property": "refractive index and optical absorption", "method": {"name": "r²SCAN+rVV10 by independent particles, moved to HSE06's gap, without excitons, local fields, phonons or spin–orbit coupling", "program": "dft", "known_error": "In our tests on three crystals of molecules or rare-gas atoms the refractive index was 6 to 9% too high, partly because their relaxed cells are denser than the measured ones."}, "notes": ["The onsets rest on HSE06's gap, which is too narrow in such crystals, and leave out excitons, which lower a real edge and so take back much of that error, or reverse it. In our two tests, that gap lay 0.3 and 0.4 eV above the measured edge of absorption.", "Coordinates of k are in the reciprocal axes of the conventional cell.", "The remaining notes are on the crystal's structure and ground state.", "In a crystal of molecules, the gap in r²SCAN+rVV10 was typically 35 to 45% narrower than by G₀W₀ in our tests."], "structure": {"cell": {"a": 8.552, "b": 7.713, "c": 11.219, "beta": 113.69}, "sites": [["C", "2a", 0, 0.0118, 0], ["C", "2a", 0.0019, 0.1647, 0.9369], ["C", "2a", 0.0915, 0.4448, 0.9126], ["C", "2a", 0.1996, 0.4156, 0.4557], ["C", "2a", 0.2367, 0.3017, 0.1156], ["C", "2a", 0.3309, 0.4196, 0.5792], ["C", "2a", 0.3477, 0.4389, 0.1601], ["C", "2a", 0.5096, 0.1809, 0.9121], ["C", "2a", 0.7831, 0.0871, 0.2976], ["C", "2a", 0.7919, 0.0701, 0.7418], ["C", "2a", 0.8859, 0.1152, 0.4278], ["H", "2a", 0.0836, -0.0096, 0.101], ["H", "2a", 0.1827, 0.3062, 0.3915], ["H", "2a", 0.2437, 0.1875, 0.1733], ["H", "2a", 0.4187, 0.3119, 0.6101], ["H", "2a", 0.447, 0.4313, 0.2574], ["H", "2a", 0.6935, 0.1838, 0.2398], ["H", "2a", 0.7117, 0.1028, 0.6422], ["H", "2a", 0.8775, 0.2361, 0.4738], ["P", "2a", 0.9151, 0.42, 0.7508], ["O", "2a", 0.2273, -0.0022, 0.3167], ["O", "2a", 0.3924, -0.0012, 0.5525], ["O", "2a", 0.4979, 0.1562, 0.4101], ["N", "2a", 0.1133, 0.3071, 0.9931], ["N", "2a", 0.8985, 0.1943, 0.8126], ["S", "2a", 0.3939, 0.0156, 0.424], ["F", "2a", 0.0455, 0.341, 0.6924], ["F", "2a", 0.4284, 0.3247, 0.9225], ["F", "2a", 0.5242, 0.1869, 0.7982], ["F", "2a", 0.6674, 0.1845, 0.0069], ["F", "2a", 0.7584, 0.3774, 0.6175], ["F", "2a", 0.7817, 0.486, 0.8117], ["F", "2a", 0.9377, 0.3888, 0.2056]], "relaxed_in": "r²SCAN+rVV10", "starting_structure": "a measured one from the Crystallography Open Database"}, "values": {"refractive_index_at_long_wavelengths": 1.67, "electronic_permittivity": 2.8, "refractive_index_at_589_nm": 1.71, "refractive_index_at_589_nm_by_polarisation": {"at 25° from a": 1.55, "along b": 1.77, "at 49° from c": 1.8}, "birefringence_at_long_wavelengths": 0.222, "birefringence_at_589_nm": 0.25, "abbe_number": 25, "onset_of_direct_absorption_at_1_per_μm_eV": 4.07, "onset_above_band_gap_eV": 0.0, "onset_of_direct_absorption_at_10_per_μm_eV": 4.64, "direct_absorption_at_589_nm_per_μm": 0, "efficiency_of_an_ideal_solar_cell_0.5_μm_thick_by_direct_absorption_percent": 0.0}, "ground_state": {"method": "r²SCAN+rVV10", "program": "dft", "energy_above_hull_meV_per_atom": 275, "magnetic_order": "none"}, "notes_on_the_results": {"notes": ["Every transition is moved up by 1.17 eV, which makes the least direct gap 4.07 eV, as in HSE06. That is also its band gap.", "The transition across r²SCAN+rVV10's least direct gap, at the zone-boundary point k = (0, 0.5, 0), is weak: its Kane energy 2|p|²/m is 0.08 eV, as a mean over polarisations. That is summed over the 2 transitions within about 0.03 eV of the lowest. The first transition at that point whose mean Kane energy is 1 eV or more lies 2.64 eV higher.", "The polarisations' onsets lie close together: their spread, from where one reaches 1 per μm to where all do, is 0.05 eV.", "Up to 11 eV, the mean ε₂, smoothed by 0.1 eV, has 7 peaks, of which the lowest in energy and the most prominent are 4.1 at 4.8 eV, 1.8 at 5.9 eV, 1.9 at 6.4 eV and 2.7 at 6.9 eV.", "The remaining notes are on the crystal's structure and ground state.", "Its volume ends 5% smaller than in the measured structure from which it began. The calculation leaves out thermal and zero-point expansion."]}, "run_times": {"this_property": ["HSE06 single point with band energies (66 atoms, 18 k-points, bands at 6 k-points): 71 s on 32 vCPUs (Intel Xeon).", "r²SCAN+rVV10 single point with independent-particle optics (66 atoms, 24 k-points, 302 bands, k·p interpolation between the k-points): 1.8 min on 16 vCPUs (Intel Xeon).", "r²SCAN+rVV10 single point with independent-particle optics (66 atoms, 24 k-points, 1 k-point for the optics, 93 empty bands): 44 s on 16 vCPUs (Intel Xeon).", "Together these used 78 vCPU-minutes."]}}